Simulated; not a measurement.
{"formula": "Cu2InAlS4", "space_group": "I-42m", "property": "point defect", "of": {"defect": "Cu on In's site"}, "method": {"name": "r²SCAN supercell at one k-point, searched from several starting structures in PBEsol, corrected for its size, and set against HSE06's band edges", "program": "VASP 6.6.1, with our DFT code for the band edges and the permittivity, and pydefect 0.10.1 for the correction", "known_error": "This sort of defect wasn't checked systematically, but donors' levels deeper than 0.1 eV were 0.4 eV from measured ones on average, and anion vacancies' 0.6 eV; formation energies were 0.5 eV off for Schottky and Frenkel pairs, nearly all in halides, and a like calculation of neutral oxygen vacancies was 0.8 eV off."}, "notes": ["Charges from +2 to −4 were calculated, in a supercell of 48 atoms whose images lie 10.1 Å apart. There, at one mean-value k-point, away from Γ, VASP relaxed 20 defect structures with PBEsol, and then, with r²SCAN, the best at each charge that the defect held. A relaxation stops, often at its first step in the second functional, once it is predicted to gain under 4 meV more in the first or 8 meV in the second, and that gain is counted. One that runs out of steps may have up to 50 meV left. The size correction (after Kumagai and Oba) uses a static permittivity of 8.7 to 9.8 by axis.", "The remaining notes are on the crystal's structure and ground state.", "r²SCAN puts Cu's and Ag's filled d levels too high, so such a compound's gap is typically 0.6 to 1.1 eV too narrow, and can close."], "caution": "Some of these results are doubtful; see the notes after them.", "structure": {"cell": {"a": 5.416, "c": 10.739}, "sites": [["Cu", "4d", 0, 0.5, 0.25], ["In", "2a", 0, 0, 0], ["Al", "2b", 0, 0, 0.5], ["S", "8i", 0.2325, 0.2325, 0.3689]], "relaxed_in": "r²SCAN", "starting_structure": "a calculated one from the Alexandria database"}, "values": {"host_band_gap_eV": 1.76, "stable_charges": [0, -1, -2], "transition_levels": [{"charges": "0/-1", "above_valence_band_eV": 0.24, "below_conduction_band_eV": 1.52, "kind": "probably a shallow acceptor"}, {"charges": "-1/-2", "above_valence_band_eV": 1.5, "below_conduction_band_eV": 0.26}], "formation_energy_with_fermi_level_at_valence_band_top_eV": {"0": 0.91, "-1": 1.14, "-2": 2.64}, "formation_energy_with_fermi_level_in_mid_gap_eV": 0.26, "growth_for_these_energies": {"favours_the_defect": "most", "chemical_potentials_from_elements_at_0_K_eV": {"Cu": -0.04, "In": -1.31}, "in_equilibrium_with": ["solid CuAlS₂ from the Materials Project", "solid Cu₂InS₃ from Alexandria"]}, "opposite_growth": {"chemical_potentials_from_elements_at_0_K_eV": {"Cu": 0.0, "In": -0.25}, "in_equilibrium_with": ["solid CuAlS₂ from the Materials Project", "solid InS from the Materials Project"], "adds_to_formation_energy_eV": 1.02}, "unpaired_electrons": {"0": 2, "-1": 1, "-2": 0}}, "ground_state": {"method": "r²SCAN", "program": "our DFT code", "energy_above_hull_meV_per_atom": 4, "magnetic_order": "none"}, "notes_on_the_results": {"notes": ["Aligned by the mean electrostatic potential, HSE06's valence-band top lies 0.76 eV below r²SCAN's, and its conduction-band bottom 0.09 eV above r²SCAN's, whose gap is 0.91 eV with the supercell's settings. Unless it is said below, a deep level stays put while those edges move, so its depth changes by that edge's shift.", "At a charge of 0 the hole has a wide orbital made of the band's own states, so that hole's energy is counted from the valence-band top, and moves with it from r²SCAN to HSE06.", "At a charge of −2, it has 4 S at 2.33 Å, where In had 4 S at 2.49 Å. At a charge of −1, with one unpaired electron, it has 4 S at 2.33 Å, where In had 4 S at 2.49 Å. At a charge of 0, with two unpaired electrons, it has 4 S at 2.32 Å, where In had 4 S at 2.49 Å.", "These energies put the crystal 4 meV per atom above its competing phases of other formulas, which is within the functional's error, so it is taken as level with them, which narrows the chemical potentials' range or fixes them.", "The following capture's numbers are only for information, and aren't settled, since its level may in truth be shallow. At a charge of −2 the defect can capture a hole from the valence-band top, which frees 1.50 eV. The atoms then move, by 0.5 amu^½ Å in mass-weighted distance, and give 0.09 eV to phonons, so the emission peaks at 1.41 eV. Of that relaxation, 0.07 eV is the correction for the cell's size, mostly for the ions' polarisation beyond it. The motion and its forces are only those within the cell. They relax too little within the cell for the phonons' energy to be told from noise, but by a classical estimate the band is 0.16 eV wide at half its height at 300 K. As it came, that energy is 40 meV, for a Huang–Rhys factor of 2.2, which is only for information. The two states' parabolas cross 5.7 eV up, which is the classical barrier to capture without light. Any error in HSE06's gap passes into these energies.", "Where Cu has a partly filled d or f shell, its levels are less sure, since r²SCAN misplaces such a shell. That near the conduction-band bottom, and at so high a charge, (−1/−2) may not lie in the gap at all, given the error of the correction for the cell's size.", "With the Fermi level at the valence-band top, the formation energy is 1.07 eV at a charge of +2. By these runs that charge is never stable, and in a larger cell the defect may not keep it.", "With the Fermi level less than 0.62 eV below the conduction-band bottom its energy is below zero, so it would form until it had pushed the Fermi level back.", "The level (0/−1) is probably shallow, since nearly all of its depth is the correction for the cell's size. The depth of the level (−1/−2) is nearly all the valence-band top's move to HSE06's and the size correction, so it may in truth be shallow. Each charge's spin was chosen in PBEsol, at a k-point that splits degenerate levels, so a higher one may be the true one. Only the nearest neighbours are listed, so longer bonds may be left out."]}, "run_times": {"this_property": ["Our DFT code, r²SCAN single point (8 atoms, 75 k-points): 8 s on 4 vCPUs (AMD EPYC).", "Our DFT code, HSE06 single point with band energies (8 atoms, 5×5×5 k-mesh, bands at 1 k-point): 44 s on 16 vCPUs (AMD EPYC).", "Our DFT code, r²SCAN single point with band energies (8 atoms, 147 k-points, bands at 4 k-points): 9 s on 4 vCPUs (AMD EPYC).", "Our DFT code, r²SCAN DFPT Γ-point phonons, permittivity and Born charges with their ground state (8 atoms, 147 k-points, 9×9×9 k-mesh for the density and further k-points of its own for the field's response): 49 s on 16 vCPUs (AMD EPYC).", "pydefect, finite-size charge corrections, 28 runs: 1 to 3 s each on 4 vCPUs, summing to 61 s.", "Its runs, timed or not, include those on the perfect crystal, and any on an element, but not those behind its hull of competing phases."]}}